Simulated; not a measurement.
{"formula": "Sr3Ni4Ir2", "space_group": "C2/m", "property": "electric field gradients and quadrupole couplings", "method": {"name": "r²SCAN", "program": "our DFT code", "known_error": "These runs use our DFT code's usual PAW data, as the ground state did."}, "notes": ["The gradients are for atoms at rest. Vzz is the tensor's principal value of largest size. A coupling is the size of eQVzz/h, for the isotope's tabulated quadrupole moment Q (Stone, IAEA, INDC(NDS)-0833, 2021). A site's number counts its element's sites in the structure's order.", "Spin–orbit coupling is left out, which can move the gradients at and beside Ir. In our tests it moved some heavy elements' by next to nothing, and Bi's in Bi₂Se₃ by over half.", "The gradients are those of the magnetic state, whose order, uneven filling of the orbitals or slight distortion can give a site a gradient or an asymmetry that the structure's symmetry forbids. Where it makes a site's atoms differ, the largest is given. An NQR line leaves out the hyperfine field of that order, which would split it."], "caution": "The crystal's structure or ground state is in some doubt; see the notes after the results.", "structure": {"cell": {"a": 10.621, "b": 4.224, "c": 8.307, "beta": 104.82}, "sites": [["Sr", "2a", 0, 0, 0], ["Sr", "4i", 0.3729, 0, 0.6225], ["Ni", "4i", 0.0889, 0, 0.6445], ["Ni", "4i", 0.2445, 0, 0.9168], ["Ir", "4i", 0.3291, 0, 0.2229]], "relaxed_in": "r²SCAN", "starting_structure": "a calculated one from the Alexandria database"}, "values": {"sites": {"Sr1": {"Vzz_1e21_V_per_m2": -10.8, "asymmetry": 0.07, "isotope": "87Sr", "quadrupole_coupling_size_MHz": 79.9, "highest_NQR_line_MHz": 13.3}, "Sr2": {"Vzz_1e21_V_per_m2": -8.5, "asymmetry": 0.15, "isotope": "87Sr", "quadrupole_coupling_size_MHz": 62.7, "highest_NQR_line_MHz": 10.4}, "Ni1": {"Vzz_1e21_V_per_m2": 4.24, "asymmetry": 0.55, "isotope": "61Ni", "quadrupole_coupling_size_MHz": 16.6, "highest_NQR_line_MHz": 8.7}, "Ni2": {"Vzz_1e21_V_per_m2": 1.05, "asymmetry": 0.24, "isotope": "61Ni", "quadrupole_coupling_size_MHz": 4.11, "highest_NQR_line_MHz": 2.07}, "Ir": {"Vzz_1e21_V_per_m2": 12.2, "asymmetry": 0.09, "Vzz_axis": "at 85° to its shortest bond (to Ni)", "isotope": "191Ir", "quadrupole_coupling_size_MHz": 241, "highest_NQR_line_MHz": 121}}}, "ground_state": {"method": "r²SCAN", "program": "our DFT code", "energy_above_hull_meV_per_atom": 33, "magnetic_order": "antiferromagnetic", "kind_of_order_is_decided_in_this_method": false}, "notes_on_the_results": {"notes": ["By Löwdin's projections in our DFT code, Ir's d orbitals hold 8.13 electrons, and dxy + dx²−y² − (dxz + dyz)/2 − dz² is −0.29, with z along the axis of Vzz. These counts move charge from anions to cations, so they compare only between sites with like neighbours, and to about 0.03 electron. A positive imbalance makes Vzz more positive, but uneven p orbitals, which aren't counted, often outweigh it.", "The gradient at Ir is less sure than the known error says.", "The gradient at Ni1 and Ni2 is less sure than the known error says. In our repeats of gradients over 0.3 × 10²¹ V/m² that passed our other checks, our DFT code's and VASP's sizes differed by over a quarter at 17 of 48 sites of Ni, against 4% of the sites of most other elements.", "At Sr1, Sr2, Ni1 and Ni2, a coarser mesh of k-points may change the gradient by up to a quarter, or by 0.04 × 10²¹ V/m² where it is small.", "The remaining notes are on the crystal's structure and ground state.", "The magnetic order is undecided, since the lowest states are too close to rank with confidence. DFT often gives a metal weak moments that the real one lacks, so this one's may not be real."]}, "run_times": {"this_property": ["Our DFT code, r²SCAN single point with electric field gradients (18 atoms, 540 k-points, spin-polarised): 3.1 min on 16 vCPUs (Intel Xeon).", "Our DFT code, r²SCAN single point with electric field gradients on a coarser k-mesh as a check (18 atoms, 240 k-points, spin-polarised): 40 s on 16 vCPUs (Intel Xeon).", "Our DFT code, r²SCAN single point (18 atoms, 288 k-points, spin-polarised): 89 s on 16 vCPUs (AMD EPYC).", "Together these used 84 vCPU-minutes."]}}